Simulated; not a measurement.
{"formula": "Al2Te2O7", "space_group": "C2/c", "property": "electric field gradients and quadrupole couplings", "method": {"name": "r²SCAN", "program": "dft", "known_error": "In our tests on 74 crystals, 83 quadrupole couplings of various elements lay typically 10% from the measured ones, and within 25% four times in five, though small ones can be far off."}, "notes": ["The gradients are for atoms at rest. Vzz is the tensor's principal value of largest size. A coupling is the size of eQVzz/h, for the isotope's tabulated quadrupole moment Q (Stone, IAEA, INDC(NDS)-0833, 2021). A site's number counts its element's sites in the structure's order.", "Spin–orbit coupling is left out, which can move the gradients at and beside Te. In our tests it moved some heavy elements' by next to nothing, and Bi's in Bi₂Se₃ by over half.", "The remaining notes are on the crystal's structure and ground state.", "The gap in r²SCAN is typically 20 to 30% too narrow, by our tests."], "caution": "Some of these results are doubtful; see the notes after them.", "structure": {"cell": {"a": 7.378, "b": 7.46, "c": 11.446, "beta": 96.55}, "sites": [["Al", "8f", 0.0634, 0.1721, 0.488], ["Te", "8f", 0.2194, 0.4824, 0.1914], ["O", "4e", 0, 0.5909, 0.25], ["O", "8f", 0.0673, 0.048, 0.915], ["O", "8f", 0.0819, 0.3181, 0.0986], ["O", "8f", 0.2166, 0.3052, 0.5928]], "relaxed_in": "r²SCAN", "starting_structure": "a calculated one from the Alexandria database"}, "values": {"sites": {"Al": {"Vzz_1e21_V_per_m2": 1.36, "asymmetry": 0.83, "Vzz_axis": "at 27° to its shortest bond (to O)", "isotope": "27Al", "quadrupole_coupling_size_MHz": 4.83, "highest_NQR_line_MHz": 1.31}, "Te": {"Vzz_1e21_V_per_m2": -44.5, "asymmetry": 0.15}, "O1": {"Vzz_1e21_V_per_m2": 10.6, "asymmetry": 0.55, "isotope": "17O", "quadrupole_coupling_size_MHz": 6.57, "highest_NQR_line_MHz": 1.87}, "O2": {"Vzz_1e21_V_per_m2": 5.53, "asymmetry": 0.68, "isotope": "17O", "quadrupole_coupling_size_MHz": 3.42, "highest_NQR_line_MHz": 0.954}, "O3": {"Vzz_1e21_V_per_m2": 12.2, "asymmetry": 0.33, "isotope": "17O", "quadrupole_coupling_size_MHz": 7.53, "highest_NQR_line_MHz": 2.21}, "O4": {"Vzz_1e21_V_per_m2": 9.99, "asymmetry": 0.33, "isotope": "17O", "quadrupole_coupling_size_MHz": 6.18, "highest_NQR_line_MHz": 1.82}}}, "ground_state": {"method": "r²SCAN", "program": "dft", "energy_above_hull_meV_per_atom": 93, "magnetic_order": "none"}, "notes_on_the_results": {"notes": ["By Löwdin's projections, Al's p orbital along the axis of Vzz holds 0.39 electrons, and the two across it 0.42 each on average. These counts move charge from anions to cations, so they compare only between sites with like neighbours, and to about 0.03 electron. In our tests an imbalance of under 0.2 electron followed the gradient poorly.", "Where the asymmetry is near 1, Vzz's sign and axis say little."]}, "run_times": {"this_property": ["r²SCAN single point with electric field gradients (22 atoms, 120 k-points): 7 s on 16 vCPUs (AMD EPYC).", "r²SCAN single point (22 atoms, 120 k-points): 15 s on 16 vCPUs (AMD EPYC).", "Together these used 5.9 vCPU-minutes."]}}